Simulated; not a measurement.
{"formula": "BaNi2(AsO4)2", "space_group": "R-3", "property": "surface energy and band edges", "of": {"face": "(0 1 -1 2)", "termination": "O, with Ni at 0.39 Å beneath it as cut"}, "method": {"name": "r²SCAN+U (U = 2.4 eV on Ni) on a slab, with HSE06 for the band edges that are marked so", "program": "dft", "known_error": "Magnets with a gap are untested, and on ten faces of other crystals ionisation energies were on average 0.8 eV too low in r²SCAN and 0.4 eV off in HSE06, and up to 1.7 and 1.1 too low. No slab in those tests had a U."}, "notes": ["The slab was started in the crystal's magnetic order, and no other was tried at the face.", "The band edges are the crystal's own, and leave out the face's states in the gap.", "The moments are sizes, for each element's outermost atoms, however deep those lie. Each is within a sphere whose radius is about 0.4 of its atom's shortest bond, so a change in that bond at the face changes the value by that alone.", "The cut breaks 9.6 Ba–O (2.92 to 3.19 Å) and 9.6 Ni–O (2.06 Å) bonds per nm², for the two new faces together.", "With a U, the d or f electrons at a face may have several states, and no other was sought.", "The slab is bare and stoichiometric. A learned potential (PET-OMat) chose its cut and starting positions, from which r²SCAN+U relaxed it, with its middle held. A reconstruction may have been missed.", "The remaining notes are on the crystal's structure and ground state.", "In our tests on oxides of divalent Mn or Ni, the gap in r²SCAN with a U was mostly too narrow, by up to 1.8 eV.", "r²SCAN+U can choose the wrong magnetic order, or give one to a crystal that really has none."], "structure": {"cell": {"a": 4.961, "c": 23.678}, "sites": [["Ba", "3a", 0, 0, 0], ["Ni", "6c", 0, 0, 0.1688], ["As", "6c", 0, 0, 0.4268], ["O", "6c", 0, 0, 0.3566], ["O", "18f", 0.01, 0.3341, 0.1157]], "relaxed_in": "r²SCAN+U (U = 2.4 eV on Ni)", "starting_structure": "a measured one from the Crystallography Open Database", "slab": {"atoms": 78, "thickness_A": 24.2, "surface_cell": {"a": 4.96, "b": 8.4, "gamma": 90.0}}}, "values": {"surface_energy_J_per_m2": 0.74, "ionisation_energy_eV": 6.96, "electron_affinity_eV": 3.16, "ionisation_energy_hse06_eV": 7.66, "electron_affinity_hse06_eV": 2.76, "gap_at_face_eV": 3.34, "empty_surface_states_below_conduction_bottom_eV": 0.46, "tensile_surface_stress_averaged_over_directions_N_per_m": 0.8, "outer_atoms_move_out_from_slab_middle_A": {"O": 0.0}, "moment_within_spheres_of_topmost_atoms_μB": {"Ni": 1.64}, "their_moment_within_spheres_in_the_crystal_μB": {"Ni": 1.71}}, "ground_state": {"method": "r²SCAN+U", "program": "dft", "energy_above_hull_meV_per_atom": 0, "magnetic_order": "antiferromagnetic"}, "run_times": {"this_property": ["The learned potential PET-OMat, first guess at the structure, which DFT may not use (26 atoms): 10 s on 4 vCPUs (AMD EPYC).", "The learned potential PET-OMat, screening and relaxations of candidate slabs, 5 runs: from 9 s (at most 96 atoms) to 8.2 min (at most 200 atoms, 7 faces) on 16 vCPUs, summing to 17 min.", "r²SCAN+U relaxation in a fixed cell, 6 runs (spin-polarised, cell with vacuum): from 58 s (52 atoms, 8 k-points, 5 steps) to 7.5 min (156 atoms, 4 k-points, 6 steps) on 16 vCPUs (AMD EPYC), summing to 17 min.", "r²SCAN+U single point, 12 runs (spin-polarised): from 14 s (26 atoms, 45 k-points) to 4.1 min (156 atoms, 6 k-points, cell with vacuum) on 16 vCPUs (AMD EPYC), summing to 15 min.", "r²SCAN+U single point with band energies, 5 runs (spin-polarised): from 11 s (26 atoms, 16 k-points, bands at 1 k-point) to 9.3 min (156 atoms, 6 k-points, bands at 14 k-points, cell with vacuum) on 16 vCPUs (AMD EPYC), summing to 17 min.", "HSE06 single point (26 atoms, 16 k-points, spin-polarised): 44 s on 16 vCPUs (AMD EPYC).", "HSE06 single point, 2 runs (52 atoms, 6 k-points, spin-polarised, cell with vacuum): 51 to 54 min each on 16 vCPUs (AMD EPYC).", "HSE06 single point (104 atoms, 4 k-points, spin-polarised, cell with vacuum): 4.5 h on 32 vCPUs (Intel Xeon).", "Together these used 190 vCPU-hours.", "These runs were for 3 cuts of its faces together."]}}